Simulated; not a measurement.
{"title": "Diffusion of Os through IrAl, by Al vacancies", "series": ["Guests in IrAl, on the Al site", "Os in intermetallic compounds, on a host atom's site"], "method": "Plane-wave PAW DFT in our DFT code, in a neutral periodic cell of the ideal crystal, of fixed size, at 0 K, with no zero-point energy or spin–orbit coupling. The learned potential PET-OMat-S 1.0 proposed starting structures, and gives none of the values. r²SCAN relaxed them with quicker settings: a 2×2×2 k-mesh, a smearing of 0.2 eV, coarser grids, larger cores for a host's late metals, and plane waves that fade out around 390 eV. r²SCAN's energies are single points at those structures, on a 5×5×5 mesh (interpolated from a coarser one) with that cutoff at 570 eV and a search for lower electronic and magnetic states, and are extrapolated from a smearing of 0.1 eV to none. PBEsol, RPBE and optB86b-vdW gave single points on the coarse mesh, with spin only where r²SCAN has moments and with those structures stretched to each one's own lattice, and take r²SCAN's correction for the mesh.", "search": "The potential found 13 forms and tried 68 paths between them. r²SCAN then made 17 relaxations, screened the saddles that could matter by single points, and made 8 climbing-image elastic bands, from bent starts. No saddle's vibrations were calculated. The search allows one vacancy, within 5.4 Å of the guest, and at most one host atom on a wrong site, so it leaves out clusters of vacancies. This is diffusion through the perfect lattice, while in a real film grain boundaries are often much faster.", "definitions": "The migration barrier is the highest saddle of the lowest path found on which the guest can travel without end, over the defect's lowest form. The pair has to travel as a whole, so the vacancy must also get round the guest, or leave it and come back. A binding energy is positive where the two attract. The activation energies are the highest saddle over the lone guest on its site, with and without the cost of making the vacancy, and hold at low temperature while few guests are paired. But where a vacancy costs less than the binding energy, most guests on these sites are paired in equilibrium, so the one with equilibrium vacancies counts from the pair, and equals the migration barrier. Clusters aren't allowed for. A guest that prefers another sort of site has to pay that difference too. A removed host atom joins its own pure element (face-centred cubic Ir; face-centred cubic Al), so energies for different sites aren't for one equilibrium. A relaxation volume is by how much the defect would swell a free crystal, and directions are on the conventional cell's three axes.", "known_errors": "Against measurements, the main method's activation energies with equilibrium vacancies, taken at a pure element's chemical potential or midway between the two and not at these records' narrower limits, were 51% off on average (2.25 eV, and at worst 101% too high, for Mo in MoSi₂) for 10 cases in TiC, ZrC, NbC, NiAl, MoSi₂, TiSi₂, CoSi₂ and TiN, and 9 were too high. That misses our mark for the values. The other functionals erred alike. The cell's size and the search's limits explain a part. The rest, which wasn't tested, is probably that real samples are off stoichiometry, and diffuse by clusters of defects or along boundaries. So diffusion in a real film may be many decades faster. The barrier wasn't checked apart from the other terms. In tests, a final mesh 1.6 times as dense moved 9 barriers by 0.01 eV on average (0.4% of their size, and 0.03 eV at most), and 21 vacancies' formation energies by 0.03 eV on average (1.4% of their size, and 0.13 eV at most). Cells of twice the size moved 14 barriers by 0.09 eV on average (3.0% of their size, and 0.39 eV at most), and 12 vacancies' formation energies by 0.07 eV on average (2.3% of their size, and 0.29 eV at most). VASP in our DFT code's place moved 7 barriers by 0.01 eV on average (0.3% of their size, and 0.02 eV at most), and 4 vacancies' formation energies by 0.01 eV on average (0.3% of their size, and 0.02 eV at most). The search can miss a lower path or form. Of 53 routes that a test searched again, twice as hard and with other potentials, 4 ended with a saddle or a resting form over 0.1 eV lower, and 2 with one that much higher, by up to 23% of the barrier. Binding energies are less sure in proportion. The denser mesh moved 7 of them by 0.03 eV on average (9% of their size, and 0.06 eV at most), and the larger cells moved 10 by 0.04 eV (10%, and 0.14 eV at most).", "doubts": ["Some of these results are doubtful; see the notes after them."], "host": {"name": "IrAl", "structure": "CsCl type", "space_group": "Pm-3m (221)", "r²SCAN lattice constants, Å": [2.994, 2.994, 2.994], "r²SCAN bulk modulus, GPa": 250, "supercell": "108 sites, at least 12.7 Å from their images", "formation energy, eV per atom": {"r²SCAN": -1.04, "PBEsol": -0.93, "RPBE": -0.92, "optB86b-vdW": -0.93}, "r²SCAN mean Bader charges, e": {"Ir": -2.33, "Al": 2.33}}, "values": {"migration barrier, eV": {"r²SCAN": 2.24, "PBEsol": 2.27, "RPBE": 2.02, "optB86b-vdW": 2.1}, "vacancy's formation energy, eV": {"against pure Al": {"r²SCAN": 1.37, "PBEsol": 1.52, "RPBE": 1.24, "optB86b-vdW": 1.32}}, "r²SCAN binding energy of a pair 5.19 Å apart, partly with the quicker settings, eV": 0.02, "the path's highest hop that moves the guest": {"in which": "the guest moves 1.91 Å", "its top over the lowest pair, eV": {"r²SCAN": 2.11, "PBEsol": 1.91, "RPBE": 1.8, "optB86b-vdW": 1.84}}, "directions": "That barrier is for travel in all three dimensions."}, "rates": {"about": "Each is log₁₀ of a rate in s⁻¹, as ν exp(−E/kT) with that functional's energy. ν is 6.8 THz, the frequency in a sine-shaped well of the limiting hop's r²SCAN height, length and mass. That leaves out the entropy and the number of equivalent hops, which can add two or more decades, and an error of 0.1 eV is 0.75 decades at 400 °C.", "one pair's passages over the highest saddle": {"100 °C": {"r²SCAN": -17.4, "PBEsol": -17.8, "RPBE": -14.5, "optB86b-vdW": -15.5}, "400 °C": {"r²SCAN": -3.9, "PBEsol": -4.1, "RPBE": -2.3, "optB86b-vdW": -2.9}, "800 °C": {"r²SCAN": 2.3, "PBEsol": 2.2, "RPBE": 3.3, "optB86b-vdW": 3.0}}}, "the lowest form, in r²SCAN": {"form": "The guest is on a site of Ir, 0.03 Å from its centre. Empty or shared site: Al (2.6 Å from the guest). An atom of Ir (2.6 Å from the guest) stands on a site of Al.", "guest's nearest atoms' distances, Å": {"Al": [2.54, 2.54, 2.55, 2.57, 2.57, 2.57], "Ir": [2.56, 2.99, 2.99, 2.99, 3.05, 3.05, 3.05]}, "guest's Bader charge, e": -1.75, "guest's Bader volume, Å³": 22.0, "guest's moment, μB": 0.0, "relaxation volume, Å³": -3.6, "atoms around the guest (x y z from it, Å)": "Al -1.44 -1.48 -1.48; Al 1.48 1.44 -1.48; Al 1.48 -1.48 1.44; Ir -1.48 1.48 1.48; Al -1.50 1.50 -1.45; Al -1.50 -1.45 1.50; Al 1.45 1.50 1.50; Ir -0.02 0.02 -2.99; Ir -0.02 -2.99 0.02; Ir 2.99 0.02 0.02; Ir -3.05 -0.03 -0.03; Ir 0.03 3.05 -0.03; Ir 0.03 -0.03 3.05"}, "the highest saddle, in r²SCAN": {"on a hop in which": "an atom of Al moves 2.86 Å", "that atom's nearest atoms' distances, Å": {"Os": [2.31], "Ir": [2.32, 2.38, 2.39, 2.93], "Al": [2.92]}, "guest's nearest atoms' distances, Å": {"Al": [2.31, 2.44, 2.44, 2.49, 2.5, 2.6], "Ir": [2.56, 2.79, 2.93, 2.99]}, "guest's Bader charge, e": -2.31, "guest's Bader volume, Å³": 22.7, "guest's moment, μB": 0.0, "relaxation volume, Å³": 4.3, "atoms around the guest (x y z from it, Å)": "Al 1.37 1.86 0.07; Al -1.42 -1.23 1.56; Al -1.44 -1.24 -1.54; Al 1.62 -1.17 -1.49; Al 1.61 -1.14 1.53; Ir -1.21 1.83 -1.31; Al -1.25 1.83 1.37; Ir 0.12 -2.78 0.03; Ir -2.92 0.26 0.03; Ir 0.11 0.26 -2.97; Ir 0.09 0.32 3.01; Ir 3.16 0.27 0.01"}, "path": {"about": "Energies here are r²SCAN's with the quicker settings, over form A, which is the lowest with the final ones. These hops can be repeated without end, and each round advances the guest by 4.23 Å along [1 -1 0] on average.", "forms": {"A": {"energy, eV": 0.0, "form": "The guest is on a site of Ir, 0.03 Å from its centre. Empty or shared site: Al (2.6 Å from the guest). An atom of Ir (2.6 Å from the guest) stands on a site of Al."}, "B": {"energy, eV": 0.09, "form": "The guest is on a site of Ir, 0.02 Å from its centre. Empty or shared site: Al (2.6 Å from the guest). An atom of Ir (2.6 Å from the guest) stands on a site of Al."}, "C": {"energy, eV": 0.1, "form": "The guest is on a site of Ir, 0.01 Å from its centre. Empty or shared site: Al (2.6 Å from the guest). An atom of Ir (2.5 Å from the guest) stands on a site of Al."}, "D": {"energy, eV": 1.43, "form": "The guest lies off the sites, 0.7 Å from the nearest. Empty or shared sites: Ir (1.9 Å from the guest), Al (3.6 Å from the guest). An atom of Ir (3.0 Å from the guest) lies off the sites, 2.54 Å from an atom of Al."}, "E": {"form": "The guest is on a site of Al, 0.04 Å from its centre. Empty site: Al (4.2 Å from the guest)."}, "F": {"energy, eV": 0.48, "form": "The guest is on a site of Al, 0.05 Å from its centre. Empty site: Al (2.9 Å from the guest)."}}, "hops": [{"from": "B", "to": "C", "in which": "an atom of Al moves 2.86 Å", "top, eV": 2.2}, {"from": "C", "to": "B", "in which": "an atom of Al moves 2.86 Å", "top, eV": 2.2}, {"from": "B", "to": "D", "in which": "the guest moves 1.91 Å", "top, eV": 2.04}, {"from": "D", "to": "E", "in which": "an atom of Ir moves 1.85 Å", "top, eV": 1.63}, {"from": "E", "to": "F", "in which": "an atom of Al moves 2.88 Å", "top, eV": 2.2}, {"from": "F", "to": "E", "in which": "an atom of Al moves 2.88 Å", "top, eV": 2.2}, {"from": "E", "to": "D", "in which": "an atom of Ir moves 1.85 Å", "top, eV": 1.63}, {"from": "D", "to": "B", "in which": "the guest moves 1.91 Å", "top, eV": 2.04}]}, "notes_on_the_results": {"doubts": ["In r²SCAN this ideal crystal would gain by forming vacancies at any chemical potentials, so a real one probably differs from it, and nothing is given for an equilibrium.", "A host atom's hop limits the path, and atoms can take wrong sites well under its top. Cycles with two host atoms on wrong sites weren't tried, so the barrier is an upper bound.", "The host's atoms are arranged otherwise in the lowest pair than round the lone vacancy. The other methods take r²SCAN's choice for each, which may itself make their binding energies differ."]}, "run_times": ["r²SCAN relaxation of the perfect supercell, in our DFT code (108 atoms): 48 s on 16 vCPUs (AMD EPYC).", "r²SCAN single points at the full cutoff, on the fine mesh with a search for lower electronic states, and on the coarse mesh, in our DFT code, 8 runs (107 to 108 atoms): 30 to 67 s each on one H100.", "single points in PBEsol, RPBE, optB86b-vdW, in our DFT code, 4 runs (107 to 108 atoms): 10 to 44 s each on one H100.", "relaxations of a reference crystal or molecule in each functional, in our DFT code, 8 runs (1 to 2 atoms): 6 to 20 s each on 8 vCPUs (AMD EPYC).", "a search for forms and paths with the learned potential PET-OMat-S 1.0, which only proposes structures (107 atoms): 569 s on 8 vCPUs (AMD EPYC).", "a stretch of the search for the lowest path, which is many r²SCAN relaxations and elastic bands, in our DFT code (107 atoms): 441 s on one H100.", "a search for single sites' forms with the learned potential PET-OMat-S 1.0, which only proposes structures, 2 runs (107 to 108 atoms): 47 to 178 s each on 4 vCPUs (AMD EPYC, Intel Xeon).", "r²SCAN relaxations of one site, in our DFT code, 2 runs (107 to 108 atoms): 69 to 131 s each on 8 vCPUs (AMD EPYC, AMD EPYC 9755)."]}